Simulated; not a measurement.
{"formula": "Ga2IrO6", "space_group": "Pnnm", "property": "a calculation that gave no result", "of": {"calculation": "small strains"}, "method": {"name": "small strains, for the crystal as relaxed in r²SCAN", "program": "The DFT code for the ground state"}, "notes": ["The remaining notes are on the crystal's structure and ground state.", "Without a U, r²SCAN can turn an insulating oxide or halide with moments into a metal.", "The magnetic orders were compared without spin–orbit coupling, which is strong on Ir, and can change which is lowest.", "r²SCAN can give a metal moments that are too large, or that the real one lacks, and can choose the wrong order."], "structure": {"cell": {"a": 4.509, "b": 5.14, "c": 8.326}, "sites": [["Ga", "4e", 0, 0, 0.1891], ["Ir", "2c", 0, 0.5, 0], ["O", "4g", 0.2026, 0.1684, 0], ["O", "8h", 0.231, 0.666, 0.1639]], "relaxed_in": "r²SCAN", "starting_structure": "a calculated one from the Alexandria database"}, "ground_state": {"method": "r²SCAN", "program": "dft", "energy_above_hull_meV_per_atom": 118, "magnetic_order": "antiferromagnetic"}, "notes_on_the_results": {"notes": ["A strained cell's electrons did not reach self-consistency.", "The remaining notes are on the crystal's structure and ground state.", "Spin–orbit coupling takes the ground state's density of states at the Fermi level from 0.37 to 0.27 per eV per atom."]}, "run_times": {"this_calculation": ["r²SCAN relaxation in a fixed cell for the elastic constants, 5 runs (36 atoms, 294 k-points, spin-polarised): from 9.8 min to 45 min (both of those: 6 steps) on 16 vCPUs (AMD EPYC), summing to 1.9 h.", "r²SCAN relaxation in a fixed cell for the elastic constants, with its SCF unconverged, 10 runs (36 atoms, 294 k-points, spin-polarised): from 14 min to 43 min (4 steps) on 16 vCPUs (AMD EPYC), summing to 4.6 h.", "Together these used 104 vCPU-hours."]}}